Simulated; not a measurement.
{"formula": "SrSe3", "space_group": "P-42_1m", "property": "electric field gradients and quadrupole couplings", "method": {"name": "r²SCAN+rVV10", "program": "dft", "known_error": "In our tests on 74 crystals, 83 quadrupole couplings of various elements lay typically 10% from the measured ones, and within 25% four times in five, though small ones can be far off."}, "notes": ["The gradients are for atoms at rest. Vzz is the tensor's principal value of largest size. A coupling is the size of eQVzz/h, for the isotope's tabulated quadrupole moment Q (Stone, IAEA, INDC(NDS)-0833, 2021). A site's number counts its element's sites in the structure's order.", "The remaining notes are on the crystal's structure and ground state.", "The gap in r²SCAN+rVV10 is typically 20 to 30% too narrow, by our tests."], "caution": "The crystal's structure or ground state is in some doubt; see the notes after the results.", "structure": {"cell": {"a": 7.146, "c": 4.016}, "sites": [["Sr", "2a", 0, 0, 0], ["Se", "2c", 0, 0.5, 0.1587], ["Se", "4e", 0.1972, 0.6972, 0.4877]], "relaxed_in": "r²SCAN+rVV10", "starting_structure": "a calculated one from the Alexandria database"}, "values": {"sites": {"Sr": {"Vzz_1e21_V_per_m2": -1.17, "asymmetry": 0.0, "Vzz_axis": "along c", "isotope": "87Sr", "quadrupole_coupling_size_MHz": 8.6, "highest_NQR_line_MHz": 1.43}, "Se1": {"Vzz_1e21_V_per_m2": -53.9, "asymmetry": 0.43}, "Se2": {"Vzz_1e21_V_per_m2": 53.6, "asymmetry": 0.11}}}, "ground_state": {"method": "r²SCAN+rVV10", "program": "dft", "energy_above_hull_meV_per_atom": 32, "magnetic_order": "none"}, "notes_on_the_results": {"notes": ["The remaining notes are on the crystal's structure and ground state.", "Learned potentials relaxed some other structures of this formula and put them higher, and DFT didn't calculate them, so one may still be lower."]}, "run_times": {"this_property": ["r²SCAN+rVV10 single point with electric field gradients (8 atoms, 180 k-points): 13 s on 4 vCPUs (AMD EPYC)."]}}